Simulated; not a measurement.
{"formula": "Ag3GeO4", "space_group": "P-43n", "property": "magnetic ground state among collinear orders", "method": {"name": "r²SCAN", "program": "dft", "known_error": "On oxides and halides that come out as metals without a U in our tests, it told rightly whether a magnet has a net moment or is an antiferromagnet in 25 of 44, and gave moments to 32 of 38 that have no magnetic order. Its competing phases and elements may have used any of our builds. Put on one zero, their energies agreed within 0.13 meV per atom in nine of ten, but about one magnetic run in fifty ended in another state."}, "notes": ["The moments are spins alone, and a site's is that within a sphere whose radius is about 0.4 of its atom's shortest bond.", "Without a U, r²SCAN can turn an insulating oxide or halide with moments into a metal.", "r²SCAN can give a metal moments that are too large, or that the real one lacks, and can choose the wrong order."], "caution": "Some of these results are doubtful; see the notes after them.", "structure": {"cell": {"a": 6.029}, "sites": [["Ag", "6c", 0.25, 0.5, 0], ["Ge", "2a", 0, 0, 0], ["O", "8e", 0.1696, 0.1696, 0.1696]], "relaxed_in": "r²SCAN", "starting_structure": "a calculated one, made by putting other elements into a structure from the Materials Project or the Crystallography Open Database and relaxing it with the learned potential PET-OMat"}, "values": {"magnetic_order": "ferromagnetic", "kind_of_order_is_decided_in_this_method": true, "net_moment_μB_per_formula_unit": 1.0, "magnetisation_T": 0.11, "site_moments_μB": {"Ag": 0.16, "O": 0.12}, "spin_polarisation_at_fermi_level_percent": -79, "list_of_orders": [{"order": "parallel spins", "energy_meV_per_magnetic_atom": 0}, {"order": "no moments", "energy_meV_per_magnetic_atom": 11.4}]}, "ground_state": {"method": "r²SCAN", "program": "dft", "energy_above_hull_meV_per_atom": 21}, "notes_on_the_results": {"notes": ["By their coarse meshes of k-points, the list's energies can be several meV off.", "The polarisation is averaged over about 0.1 eV, and is negative since it favours the minority spin.", "This is the lowest state found from eight collinear starts. The list's distances and energies, per Ag, are from rougher runs with fewer k-points, on the structure relaxed from parallel spins. With the full k-points, and relaxed only where that promised a gain, the best other state lies 10.5 meV per Ag higher.", "The Ag ions lie on a symmetry axis and, by a rough count from the net moment, may have their d level partly filled, and no run started from a Jahn–Teller distortion that alternates from ion to ion. So r²SCAN could have missed a gap that needs such a distortion, or an order of the orbitals or charges.", "The majority spin has a gap of 0.37 eV, with the Fermi level within 0.05 eV of its lower edge."]}}